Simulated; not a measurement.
{"series": "Ions by the loss of Me from MMe3(thf), in the gas", "what_changes": "the central atom, M", "about": "These values are gathered from the members' own records, and the series may have further members that aren't given here. A pair of members is compared in the methods that have both. The methods disagree on it if two put it in opposite orders, each by more than any stated margin, and it's otherwise too close to tell if one is within that margin. Signs are counted likewise. A percentage is null where the mean size is within the margin. Agreement between methods doesn't show that they're right.", "quantities": [{"quantity": "the threshold at 0 K of dissociative attachment, with the electron on what is lost, in eV", "methods_and_checks": ["A threshold is the least energy that an electron has to bring for the parts at rest, with no barrier or resonance calculated, and a negative one means that the step gives out energy. Single points in PySCF, in a triple-zeta basis with diffuse functions (quadruple zeta for CCSD(T)), on ωB97X-D3(BJ) structures, with a shared spin–orbit shift and, unless the value is vertical, zero-point energy. A member may never have been made. Each ion has the lowest form that any start reached. Other isomers weren't searched for, and may lie lower. Thresholds of attachment aren't checked against measurements."], "members": [{"member": "e⁻ + BMe3(thf) → BMe2(thf) + CH3⁻", "ωB97M-V": 4.27, "PBE0-D3(BJ)": 4.14, "r²SCAN-D4": 3.98, "B2GP-PLYP-D3(BJ)": 4.2, "CCSD(T)": 4.18}, {"member": "e⁻ + AlMe3(thf) → AlMe2(thf) + CH3⁻", "ωB97M-V": 3.77, "PBE0-D3(BJ)": 3.59, "r²SCAN-D4": 3.51, "B2GP-PLYP-D3(BJ)": 3.67, "CCSD(T)": 3.62}, {"member": "e⁻ + GaMe3(thf) → GaMe2(thf) + CH3⁻", "ωB97M-V": 3.35, "PBE0-D3(BJ)": 3.35, "r²SCAN-D4": 3.26, "B2GP-PLYP-D3(BJ)": 3.4}, {"member": "e⁻ + InMe3(thf) → InMe2(thf) + CH3⁻", "ωB97M-V": 2.81, "PBE0-D3(BJ)": 2.8, "r²SCAN-D4": 2.67, "B2GP-PLYP-D3(BJ)": 2.83}], "agreement": {"margin": 0.05, "all methods": {"on_each_member's_sign": {"agree": 4, "disagree": 0}, "on_each_pair's_order": {"agree": 6, "disagree": 0}}, "PBE0-D3(BJ) against ωB97M-V": {"on_each_member's_sign": {"agree": 4, "disagree": 0}, "on_each_pair's_order": {"agree": 6, "disagree": 0}, "mean_difference": -0.08, "mean_absolute_difference_as_percent_of_the_mean_size": 2.3, "mean_absolute_difference_in_changes_between_members_as_percent_of_their_mean_size": 13.8}, "r²SCAN-D4 against ωB97M-V": {"on_each_member's_sign": {"agree": 4, "disagree": 0}, "on_each_pair's_order": {"agree": 6, "disagree": 0}, "mean_difference": -0.195, "mean_absolute_difference_as_percent_of_the_mean_size": 5.5, "mean_absolute_difference_in_changes_between_members_as_percent_of_their_mean_size": 15.0}, "B2GP-PLYP-D3(BJ) against ωB97M-V": {"on_each_member's_sign": {"agree": 4, "disagree": 0}, "on_each_pair's_order": {"agree": 6, "disagree": 0}, "mean_difference": -0.025, "mean_absolute_difference_as_percent_of_the_mean_size": 1.7, "mean_absolute_difference_in_changes_between_members_as_percent_of_their_mean_size": 11.2}, "CCSD(T) against ωB97M-V": {"on_each_member's_sign": {"agree": 2, "disagree": 0}, "on_each_pair's_order": {"agree": 1, "disagree": 0}, "mean_difference": -0.12, "mean_absolute_difference_as_percent_of_the_mean_size": 3.0, "mean_absolute_difference_in_changes_between_members_as_percent_of_their_mean_size": 12.0}}}, {"quantity": "the threshold at 0 K of dissociative ionisation, in eV", "methods_and_checks": ["A threshold is the least energy that an electron has to bring for the parts at rest, with no barrier or resonance calculated, and a negative one means that the step gives out energy. Single points in PySCF, in a triple-zeta basis with diffuse functions (quadruple zeta for CCSD(T)), on ωB97X-D3(BJ) structures, with a shared spin–orbit shift and, unless the value is vertical, zero-point energy. A member may never have been made. Each ion has the lowest form that any start reached. Other isomers weren't searched for, and may lie lower. The check that follows covers only the members that are marked as within it. On 16 measured thresholds of dissociative ionisation (of halomethanes, three hydrides and three carbonyls), ωB97M-V is off by a mean of 0.25 eV (2.1%), which passes the limit of 3% that was set beforehand, as do its trends."], "members": [{"member": "e⁻ + BMe3(thf) → BMe2(thf)⁺ + CH3 + 2 e⁻", "ωB97M-V": 8.03, "PBE0-D3(BJ)": 7.97, "r²SCAN-D4": 7.82, "B2GP-PLYP-D3(BJ)": 7.91, "CCSD(T)": 8.09}, {"member": "e⁻ + AlMe3(thf) → AlMe2(thf)⁺ + CH3 + 2 e⁻", "ωB97M-V": 8.13, "PBE0-D3(BJ)": 8.06, "r²SCAN-D4": 7.96, "B2GP-PLYP-D3(BJ)": 8.02, "CCSD(T)": 8.17}, {"member": "e⁻ + GaMe3(thf) → GaMe2(thf)⁺ + CH3 + 2 e⁻", "ωB97M-V": 7.99, "PBE0-D3(BJ)": 7.88, "r²SCAN-D4": 7.81, "B2GP-PLYP-D3(BJ)": 7.88}, {"member": "e⁻ + InMe3(thf) → InMe2(thf)⁺ + CH3 + 2 e⁻", "ωB97M-V": 7.69, "PBE0-D3(BJ)": 7.53, "r²SCAN-D4": 7.42, "B2GP-PLYP-D3(BJ)": 7.54}], "agreement": {"margin": 0.05, "all methods": {"on_each_member's_sign": {"agree": 4, "disagree": 0}, "on_each_pair's_order": {"agree": 5, "disagree": 0, "too_close_to_tell": 1}}, "PBE0-D3(BJ) against ωB97M-V": {"on_each_member's_sign": {"agree": 4, "disagree": 0}, "on_each_pair's_order": {"agree": 5, "disagree": 0, "too_close_to_tell": 1}, "mean_difference": -0.1, "mean_absolute_difference_as_percent_of_the_mean_size": 1.3, "mean_absolute_difference_in_changes_between_members_as_percent_of_their_mean_size": 25.0}, "r²SCAN-D4 against ωB97M-V": {"on_each_member's_sign": {"agree": 4, "disagree": 0}, "on_each_pair's_order": {"agree": 5, "disagree": 0, "too_close_to_tell": 1}, "mean_difference": -0.208, "mean_absolute_difference_as_percent_of_the_mean_size": 2.6, "mean_absolute_difference_in_changes_between_members_as_percent_of_their_mean_size": 24.3}, "B2GP-PLYP-D3(BJ) against ωB97M-V": {"on_each_member's_sign": {"agree": 4, "disagree": 0}, "on_each_pair's_order": {"agree": 5, "disagree": 0, "too_close_to_tell": 1}, "mean_difference": -0.123, "mean_absolute_difference_as_percent_of_the_mean_size": 1.5, "mean_absolute_difference_in_changes_between_members_as_percent_of_their_mean_size": 9.6}, "CCSD(T) against ωB97M-V": {"on_each_member's_sign": {"agree": 2, "disagree": 0}, "on_each_pair's_order": {"agree": 1, "disagree": 0}, "mean_difference": 0.05, "mean_absolute_difference_as_percent_of_the_mean_size": 0.6, "mean_absolute_difference_in_changes_between_members_as_percent_of_their_mean_size": 20.0}}}, {"quantity": "the threshold at 0 K of dissociative attachment, with the electron on what remains, in eV", "methods_and_checks": ["A threshold is the least energy that an electron has to bring for the parts at rest, with no barrier or resonance calculated, and a negative one means that the step gives out energy. Single points in PySCF, in a triple-zeta basis with diffuse functions (quadruple zeta for CCSD(T)), on ωB97X-D3(BJ) structures, with a shared spin–orbit shift and, unless the value is vertical, zero-point energy. A member may never have been made. Each ion has the lowest form that any start reached. Other isomers weren't searched for, and may lie lower. Thresholds of attachment aren't checked against measurements."], "members": [{"member": "e⁻ + BMe3(thf) → BMe2(thf)⁻ (as loosely held pieces) + CH3", "note": "BMe2(thf)⁻ has 1 stretched or broken B–O bond (4.95 Å). Without the long bond, its pieces are C2H6B (Hirshfeld charge -0.81) and C4H8O (Hirshfeld charge -0.20). So this value isn't comparable with an intact ion's.", "ωB97M-V": 4.4, "PBE0-D3(BJ)": 4.34, "r²SCAN-D4": 4.19, "B2GP-PLYP-D3(BJ)": 4.38, "CCSD(T)": 4.3}, {"member": "e⁻ + AlMe3(thf) → AlMe2(thf)⁻ (as loosely held pieces) + CH3", "note": "AlMe2(thf)⁻ has 1 stretched or broken Al–O bond (5.07 Å). Without the long bond, its pieces are C2H6Al (Hirshfeld charge -0.86) and C4H8O (Hirshfeld charge -0.14). So this value isn't comparable with an intact ion's.", "ωB97M-V": 3.42, "PBE0-D3(BJ)": 3.26, "r²SCAN-D4": 3.25, "B2GP-PLYP-D3(BJ)": 3.4, "CCSD(T)": 3.3}, {"member": "e⁻ + GaMe3(thf) → GaMe2(thf)⁻ (as loosely held pieces) + CH3", "note": "GaMe2(thf)⁻ has 1 stretched or broken Ga–O bond (4.64 Å). Without the long bond, its pieces are C2H6Ga (Hirshfeld charge -0.92) and C4H8O (Hirshfeld charge -0.07). So this value isn't comparable with an intact ion's.", "ωB97M-V": 2.61, "PBE0-D3(BJ)": 2.55, "r²SCAN-D4": 2.46, "B2GP-PLYP-D3(BJ)": 2.66}, {"member": "e⁻ + InMe3(thf) → InMe2(thf)⁻ (as loosely held pieces) + CH3", "note": "InMe2(thf)⁻ has 1 stretched or broken In–O bond (5.27 Å). Without the long bond, its pieces are C2H6In (Hirshfeld charge -0.94) and C4H8O (Hirshfeld charge -0.06). So this value isn't comparable with an intact ion's.", "ωB97M-V": 1.85, "PBE0-D3(BJ)": 1.72, "r²SCAN-D4": 1.57, "B2GP-PLYP-D3(BJ)": 1.76}], "agreement": {"margin": 0.05, "all methods": {"on_each_member's_sign": {"agree": 4, "disagree": 0}, "on_each_pair's_order": {"agree": 6, "disagree": 0}}, "PBE0-D3(BJ) against ωB97M-V": {"on_each_member's_sign": {"agree": 4, "disagree": 0}, "on_each_pair's_order": {"agree": 6, "disagree": 0}, "mean_difference": -0.103, "mean_absolute_difference_as_percent_of_the_mean_size": 3.3, "mean_absolute_difference_in_changes_between_members_as_percent_of_their_mean_size": 4.4}, "r²SCAN-D4 against ωB97M-V": {"on_each_member's_sign": {"agree": 4, "disagree": 0}, "on_each_pair's_order": {"agree": 6, "disagree": 0}, "mean_difference": -0.202, "mean_absolute_difference_as_percent_of_the_mean_size": 6.6, "mean_absolute_difference_in_changes_between_members_as_percent_of_their_mean_size": 5.1}, "B2GP-PLYP-D3(BJ) against ωB97M-V": {"on_each_member's_sign": {"agree": 4, "disagree": 0}, "on_each_pair's_order": {"agree": 6, "disagree": 0}, "mean_difference": -0.02, "mean_absolute_difference_as_percent_of_the_mean_size": 1.5, "mean_absolute_difference_in_changes_between_members_as_percent_of_their_mean_size": 5.0}, "CCSD(T) against ωB97M-V": {"on_each_member's_sign": {"agree": 2, "disagree": 0}, "on_each_pair's_order": {"agree": 1, "disagree": 0}, "mean_difference": -0.11, "mean_absolute_difference_as_percent_of_the_mean_size": 2.8, "mean_absolute_difference_in_changes_between_members_as_percent_of_their_mean_size": 2.0}}}]}